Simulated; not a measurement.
{"formula": "Cs3Eu2Cl9", "space_group": "P-3m1", "property": "relaxed structure and formation energy", "method": {"name": "r²SCAN+rVV10", "program": "dft"}, "notes": ["A learned potential took the relaxation's first steps, and DFT finished it. No distortion of lower symmetry was looked for, except any that an order of spins or orbitals brings, so the crystal may be unstable against one.", "The hull is built from a list of measured and predicted phases of these elements, in the same method. Most of those were relaxed by a learned potential and then loosely by DFT, which in a few left the potential's cell as it was.", "A label such as Cs1 counts that element's sites, in the structure's order.", "The formation energy is relative to bcc Cs, distorted bcc Eu (antiferromagnetic in r²SCAN+rVV10) and Cl₂ molecules.", "r²SCAN puts Eu's filled 4f levels too high, which narrows the gap of a compound of divalent Eu or closes it, and its volume can be 5% too small. It also binds trivalent Eu too weakly, by about 0.6 eV for each Eu atom beyond its usual error, in our test against measurement.", "Beside the open 4f shell of trivalent Ce, Eu or Yb, the gap in r²SCAN+rVV10 usually opens at the 4f levels, and was 4 to 8 times too narrow in our tests on five oxides.", "r²SCAN+rVV10 can choose the wrong magnetic order, or give one to a crystal that really has none."], "caution": "Some of these results are doubtful; see the notes after them.", "values": {"formation_energy_eV_per_atom": -2.381, "energy_above_hull_meV_per_atom": 32, "cohesive_energy_eV_per_atom": 3.73, "band_gap_eV": 0.17, "gap_is_direct": true, "least_direct_gap_eV": 0.17, "density_g_per_cm3": 3.73, "volume_Å3_per_atom": 32.49, "magnetic_order": "ferromagnetic", "kind_of_order_is_decided_in_this_method": false, "net_moment_μB_per_formula_unit": 12.0, "dimensions_of_bonding": 3, "is_polar": false, "nearest_neighbours_Å": {"Eu–Cl": 2.59, "Cs–Cl": 3.7}, "neighbours": {"Cs1": "12 Cl (6 at 3.71 and 6 at 3.77 Å) [CsCl₁₂ cuboctahedron]", "Cs2": "12 Cl (3 at 3.70, 6 at 3.78 and 3 at 3.91 Å) [CsCl₁₂ cuboctahedron]", "Eu": "6 Cl (3 at 2.59 and 3 at 2.76 Å) [EuCl₆ octahedron, angles 86 to 96°]", "Cl1": "2 Eu at 2.76 Å (180° apart) and 4 Cs (2 at 3.77 and 2 at 3.91 Å)", "Cl2": "1 Eu at 2.59 Å and 4 Cs (1 at 3.70, 1 at 3.71 and 2 at 3.78 Å)"}, "lowest_mixture_of_other_formulas": [{"formula": "Cs2EuCl5", "space_group": "Pnma", "share_of_atoms": 0.816, "formation_energy_eV_per_atom": -2.415, "structure_is_by_analogy": true}, {"formula": "Eu2Cl5", "space_group": "C2/c", "share_of_atoms": 0.143, "formation_energy_eV_per_atom": -2.708, "structure_is_by_analogy": true}, {"formula": "CsCl3", "space_group": "Pnma", "share_of_atoms": 0.041, "formation_energy_eV_per_atom": -1.332, "structure_is_by_analogy": true}], "energy_above_that_mixture_meV_per_atom": 32}, "structure": {"cell": {"a": 7.538, "c": 9.242}, "sites": [["Cs", "1a", 0, 0, 0], ["Cs", "2d", "1/3", "2/3", 0.3511], ["Eu", "2d", "1/3", "2/3", 0.8164], ["Cl", "3e", 0.5, 0, 0], ["Cl", "6i", 0.1633, 0.8367, 0.6718]], "relaxed_in": "r²SCAN+rVV10", "before_relaxation": {"source": "a calculated one, made by putting other elements into a structure from the Materials Project or the Crystallography Open Database and relaxing it with the learned potential PET-OMat", "space_group": "P321", "cell": {"a": 7.796, "c": 9.65}, "sites": [["Cs", "1a", 0, 0, 0], ["Cs", "2d", "1/3", "2/3", 0.3636], ["Eu", "2d", "1/3", "2/3", 0.8286], ["Cl", "3e", 0.4891, 0, 0], ["Cl", "6g", 0.1613, 0.8218, 0.6766]]}}, "notes_on_the_results": {"notes": ["Another state ties with parallel spins, which are shown by convention.", "The lowest orders that were compared lie within 1 meV per magnetic atom of each other, so in this method the crystal would order only below about 10 K, if at all, unless other pairs of spins couple more strongly.", "The crystal's relaxation began in space group P321 with 14 atoms in the primitive cell, and ended within 0.03 Å of the higher symmetry of space group P-3m1.", "Through its 6 Cl, Eu shares corners with 3 Eu (Eu–Cl–Eu 180°). That count leaves out Cs.", "Another structure of this formula, one built by analogy with a form of Cs₃Y₂Cl₉, in space group R-3c, lies 16 meV per atom below the crystal. That structure has a formation energy of −2.396 eV per atom and 31.8 Å³ per atom, and is listed with 28 atoms in its primitive cell. On its own mesh of k-points, that structure's gap is 0.4 eV in r²SCAN+rVV10 (a full calculation may find another magnetic order, and a gap that differs by about 1 eV).", "Its Eu has a moment of about 6 μB, which marks it as trivalent, or nearly so. The real trivalent ion has no moment in its ground state, since its orbital moment, which is left out here, cancels its spin. r²SCAN+rVV10 also puts its one empty majority-spin 4f level at or just above the Fermi level, which closes any real gap or makes it far too narrow.", "The magnetic order is undecided, since the lowest states are too close to rank with confidence.", "The band gap is direct, at Γ. Both edges of the gap belong to the majority spin."], "on_the_method": {"known_error": "On compounds with a large volume per atom in our tests, it missed measured formation enthalpies by 0.06 eV per atom and volumes by 1.7% on average. Its competing phases and elements may have used any of our builds. Put on one zero, their energies agreed within 0.13 meV per atom in nine of ten, but about one magnetic run in fifty ended in another state."}}, "run_times": {"relaxation_and_ground_state": ["The learned potential PET-OMat, first guess at the structure, which DFT may not use (14 atoms): 12 s on 4 vCPUs (AMD EPYC).", "r²SCAN+rVV10 single point, 3 runs (14 atoms, spin-polarised): from 28 s (36 k-points, light settings) to 43 s (48 k-points, light settings) on 4 vCPUs, summing to 1.8 min.", "r²SCAN+rVV10 single point, 8 runs (spin-polarised): from 11 s (14 atoms, 36 k-points, light settings) to 38 s (28 atoms, 24 k-points, light settings) on 16 vCPUs, summing to 3.3 min.", "r²SCAN+rVV10 relaxation, 4 runs (spin-polarised): from 22 s (14 atoms, 100 k-points, 2 steps) to 2.3 min (28 atoms, 36 k-points, 7 steps) on 16 vCPUs (Intel Xeon), summing to 4.3 min.", "r²SCAN+rVV10 single point with band energies, 2 runs (14 atoms, 100 k-points, spin-polarised): 30 s (bands at 7 k-points) and 52 s (bands at 38 k-points) on 16 vCPUs (Intel Xeon).", "Together these used 2.5 vCPU-hours."]}}